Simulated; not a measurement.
{"formula": "ScVFe4", "space_group": "F-43m", "property": "optical response and colour of a metal", "method": {"name": "r²SCAN", "program": "dft", "known_error": "In our tests on 21 metals, its reflectance near 633 nm missed the measured one by 4 percentage points in the median, but by 19 to 28 in copper, TiN and AuAl₂, and in an earlier test by 38 in VN."}, "notes": ["The spectrum is that of independent particles, without local fields or spin–orbit coupling. The free electrons' damping isn't calculated, but taken as 0.1 eV. The transitions between bands are smeared by 0.1 eV, and their lifetimes, which would smooth peaks and dips, are left out.", "A reflectance is a flat surface's at normal incidence, and the colour is that of its mirror reflection in daylight. They and ε are means over polarisations. The film is free-standing and has that mean ε, and the sunlight is AM1.5G. The sphere is far smaller than the wavelength, and a value for a range is a mean over photon energy.", "These are the figures of the magnetic order that is given, and can change much with that order. The plasma energy and colour can be far off if the moments are false.", "The lowest plasmon is taken as the first energy at which ε₁ rises through zero with an ε₂ under 2, or under 5 if that zero is sharp. The strongest peak of energy loss can lie far higher. Over 8 eV ε₁ often grazes zero, so the plasmon can be many eV wide, and another zero could have counted. Its energy hasn't been tested against measurement.", "The remaining notes are on the crystal's structure and ground state.", "r²SCAN puts the magnetic metals Cr, Fe and Co too low in energy beside many of their compounds, so one that has been made can seem unstable, most of all where that element is among its competing phases.", "r²SCAN can give a metal moments that are too large, or that the real one lacks, and can choose the wrong order."], "values": {"unscreened_plasma_energy_of_free_electrons_eV": 3.84, "lowest_plasmon_eV": 9.28, "interband_onset_eV": null, "reflectance_percent": {"450 nm": 55, "550 nm": 60, "633 nm": 65, "650 nm": 67}, "permittivity_at_633_nm": {"ε1": -9.7, "ε2": 24}, "interband_ε2": {"0.5 eV": 34, "0.75 eV": 47, "1 eV": 43, "1.25 eV": 37, "1.5 eV": 43, "2 eV": 23, "3 eV": 13, "5 eV": 8.8}, "plasmonic_quality_−ε1/ε2_at_633_nm": 0.4, "colour_CIELAB": {"L*": 82, "a*": 1, "b*": 5, "C*": 5}, "sunlight_absorbed_by_an_opaque_piece_percent": 38, "daylight_through_a_10_nm_film_percent": 20, "absorption_of_a_small_sphere_in_water_um2_per_um3": {"400 to 700 nm": 15, "700 to 1350 nm": 3.4}, "mean_interband_ε2_from_800_to_2500_nm": 42}, "structure": {"cell": {"a": 6.915}, "sites": [["Sc", "4a", 0, 0, 0], ["V", "4c", 0.25, 0.25, 0.25], ["Fe", "16e", 0.6248, 0.6248, 0.6248]], "relaxed_in": "r²SCAN", "starting_structure": "a calculated one from the Alexandria database"}, "ground_state": {"method": "r²SCAN", "program": "dft", "energy_above_hull_meV_per_atom": 51, "magnetic_order": "ferrimagnetic"}, "notes_on_the_results": {"notes": ["The mean ε₁ first rises through zero at 0.55 eV, but with an ε₂ of 44 that is too damped to count as a plasmon. The lowest zero that is sharp, or has little loss, is the plasmon at 9.28 eV.", "Up to 8 eV, the mean ε₂ of the transitions between bands has local peaks of 57 at 0.8 eV and 43 at 1.5 eV. It is already over 1 at 0.3 eV, the lowest energy that is looked at, so no onset is given. A clear window, in which it stays under 1 just above the plasmon, is looked for only where the plasmon lies under 5 eV.", "The absorption of a small sphere of it in water has no strong, clear peak between 0.5 and 5 eV, but rises to 61 μm² per μm³ by 5 eV. The sphere's plasmon needs ε₁ near −3.5 and a small ε₂."]}, "run_times": {"this_property": ["r²SCAN single point with independent-particle optics (6 atoms, 10×10×10 k-mesh, 107 bands, k·p interpolation between the k-points, spin-polarised): 92 s on 4 vCPUs (AMD EPYC)."]}}